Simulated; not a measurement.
{"formula": "K2NiH6", "space_group": "Fm-3m", "property": "spin–orbit splittings at the band edges", "method": {"name": "r²SCAN with spin–orbit coupling", "program": "dft", "known_error": "In our tests on 11 semiconductors with no atom heavier than tellurium, r²SCAN's split-off energies were typically 5% under the measured ones (in Carrier and Wei, arXiv:cond-mat/0403409), while its gaps are usually too narrow, and its spin splittings have had only one test against measurement (Sakano et al., arXiv:1205.3005)."}, "notes": ["The bands, and so the gap, were made self-consistent with spin–orbit coupling, with no atom moved.", "The crystal has an inversion, which with time reversal keeps every level twofold, so no band's spins are split.", "The remaining notes are on the crystal's structure and ground state.", "The gap in r²SCAN is typically 20 to 30% too narrow, by our tests."], "values": {"r²SCAN_gap_without_the_coupling_eV": 3.75, "r²SCAN_gap_with_the_coupling_eV": 3.67, "valence_top_at": "Γ", "conduction_bottom_at": "X", "valence_spin_splitting_meV": 0, "valence_spin_splitting_coefficient_α_eV_Å": 0, "conduction_spin_splitting_meV": 0, "conduction_spin_splitting_coefficient_α_eV_Å": 0}, "structure": {"cell": {"a": 7.924}, "sites": [["K", "8c", 0.25, 0.25, 0.25], ["Ni", "4a", 0, 0, 0], ["H", "24e", 0.1889, 0, 0]], "relaxed_in": "r²SCAN", "starting_structure": "a calculated one, made by putting other elements into a structure from the Materials Project or the Crystallography Open Database and relaxing it with the learned potential PET-OMat"}, "ground_state": {"method": "r²SCAN", "program": "dft", "energy_above_hull_meV_per_atom": 0, "magnetic_order": "none"}, "notes_on_the_results": {"notes": ["Without the coupling, the valence edge at W has three levels within 6.7 meV. With it, the second pair of levels there lies 130 meV lower than the first, and the third 132 meV lower. The closest fit to one threefold level has a split-off energy of 131 meV, with the reverse of the coupling's sign in p orbitals. That doesn't count as a value, since without the coupling another level lies only 235 meV beyond them, and may be among those pairs.", "Without the coupling, the conduction edge isn't a threefold level that lies clear of the other bands, so it gets no split-off energy.", "The remaining notes are on the crystal's structure and ground state.", "The crystal's relaxation began in space group I4/mmm with 9 atoms in the primitive cell, and ended within 0.03 Å of the higher symmetry of space group Fm-3m."]}, "run_times": {"this_property": ["r²SCAN+SOC single point with band energies (9 atoms, 4×4×4 k-mesh, with a search for the band edges over many further k-points): 3 s on 16 vCPUs (Intel Xeon)."]}}